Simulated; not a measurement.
{"formula": "KTcH2F8", "space_group": "P-1", "property": "effective masses", "method": {"name": "r²SCAN+rVV10 without spin–orbit coupling or phonons, as the bare bands' conductivity masses, averaged over each edge's carriers at 300 K", "program": "The DFT code and BoltzTraP2 26.3.1"}, "notes": ["A carrier's mass is the harmonic mean over directions.", "The distance to the next band is the least at one k-point, among the states within 0.1 eV of the edge.", "A density-of-states mass is that of one band with both spins which would hold as many carriers.", "The moments are held in their order, which a real crystal may have lost at 300 K. Another order, even of nearly the same energy, can halve or double a heavy mass.", "Values are capped at 50 mₑ. A heavier mass is only rough, and the interpolation's noise can make it far too light.", "Coordinates of k are in the reciprocal axes of the conventional cell.", "The remaining notes are on the crystal's structure and ground state.", "Without a U, the gap in r²SCAN+rVV10 of a compound with moments on an open d shell can be several times too narrow.", "r²SCAN+rVV10 can choose the wrong magnetic order, or give one to a crystal that really has none."], "caution": "Some of these results are doubtful; see the notes after them.", "values": {"electron_mass_mₑ": "over 50", "electron_masses_by_direction_mₑ": {"at 11° from the normal to the bc plane": 45, "at 6° from b": "over 50", "normal to the ab plane": "over 50"}, "electron_mass_within_layers_mₑ": "over 50", "electron_density_of_states_mass_mₑ": 20, "effective_density_of_conduction_states_at_300_K_per_cm3": 2.3e+21, "conduction_bottom_at": "zone-boundary point k = (0.5, 0, 0)", "distance_to_the_next_conduction_band_of_its_spin_eV": 3.66, "distance_to_the_conduction_bottom_of_the_other_spin_eV": 0.86, "hole_mass_mₑ": "over 50", "hole_masses_by_direction_mₑ": {"at 6° from a": 48, "at 12° from the normal to the ac plane": "over 50", "at 12° from c": "over 50"}, "hole_mass_within_layers_mₑ": "over 50", "hole_density_of_states_mass_mₑ": 24, "effective_density_of_valence_states_at_300_K_per_cm3": 2.9e+21, "valence_top_at": "near k = (0.11, −0.23, 0.1)", "distance_to_the_next_valence_band_of_its_spin_eV": 0.03, "distance_to_the_valence_top_of_the_other_spin_eV": 2.55}, "structure": {"cell": {"a": 4.732, "b": 4.843, "c": 7.547, "alpha": 91.95, "beta": 97.65, "gamma": 110.52}, "sites": [["K", "1a", 0, 0, 0], ["Tc", "1b", 0, 0, 0.5], ["H", "2i", 0.3272, 0.5481, 0.8094], ["F", "2i", 0.2175, 0.2335, 0.3379], ["F", "2i", 0.2355, 0.768, 0.5001], ["F", "2i", 0.2671, 0.2453, 0.7073], ["F", "2i", 0.3488, 0.694, 0.9042]], "relaxed_in": "r²SCAN+rVV10", "starting_structure": "a calculated one from the Alexandria database"}, "ground_state": {"method": "r²SCAN+rVV10", "program": "dft", "energy_above_hull_meV_per_atom": 29, "magnetic_order": "ferromagnetic", "kind_of_order_is_decided_in_this_method": false}, "notes_on_the_results": {"notes": ["Electrons, whose edge lies at the zone-boundary point k = (0.5, 0, 0): 45.1 mₑ at 11° from the normal to the bc plane, 87 at 6° from b and 6400 normal to the ab plane, with a harmonic mean of 89. Within the layers the mass runs from 49.8 mₑ along a to 3800 at 5° from the normal to the ab plane, with a harmonic mean of 98, or 49.9 with the heavier counted as 50. Their density-of-states mass, that of one band with both spins which would hold as many carriers as all their valleys do, is 20.5 mₑ. At the edge's own wavevector, the next band of its spin lies 3.73 eV higher. Among the states within 0.1 eV of the edge, that vertical distance falls to about 3.66 eV. The other spin's edge lies about 0.86 eV higher.", "Holes, whose edge lies at a point near k = (0.11, −0.23, 0.1): 48.5 mₑ at 6° from a, 74 at 12° from the normal to the ac plane and 160 at 12° from c, with a harmonic mean of 74. Within the layers the mass runs from 48.6 mₑ at 3° from a to 150 at 5° from c, with a harmonic mean of 73, or 49.3 with the heavier counted as 50. Their density-of-states mass, that of one band with both spins which would hold as many carriers as all their valleys do, is 23.8 mₑ. At the edge's own wavevector, the next band of its spin lies 0.23 eV lower. Among the states within 0.1 eV of the edge, that vertical distance falls to about 0.03 eV. The other spin's edge lies about 2.55 eV lower.", "The gap of these bands, 0.71 eV, is well under HSE06's, 2.37, so their edges may be other states than the real ones, or have other shapes.", "The remaining notes are on the crystal's structure and ground state.", "The magnetic order is undecided, since the lowest states are too close to rank with confidence."], "on_the_method": {"known_error": "We have no test on magnets or on bands as narrow as its electrons' and holes', whose masses depend strongly on the functional, and whose real carriers often hop as small polarons."}}, "run_times": {"this_property": ["r²SCAN+rVV10 single point with band energies, 5 runs (12 atoms, 252 k-points, spin-polarised): from 13 s (bands at 1 k-point) to 30 s (bands at 320 k-points) on 16 vCPUs (Intel Xeon), summing to 1.9 min.", "BoltzTraP2, band interpolation and Boltzmann transport (12 atoms, 3 bands, 277 irreducible k-points): 4 s on 4 vCPUs (Intel Xeon).", "Together these used 30 vCPU-minutes."]}}